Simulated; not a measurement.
{"formula": "Ca2LaNbO6", "space_group": "Pc", "property": "point defect", "of": {"defect": "O vacancy", "site": ["O", "2a", 0.3893, 0.4273, 0.1934]}, "method": {"name": "DD-RSH-CAM supercell at one k-point, with the atoms held where r²SCAN left them after a search in PBEsol, and corrected for its size", "program": "VASP 6.6.1, with our DFT code for the band gap and the permittivities, and pydefect 0.10.1 for the correction", "known_error": "Seven anion vacancies' levels were 0.2 eV from measured ones on average."}, "notes": ["VASP then ran DD-RSH-CAM on four of the defect's structures and on the perfect cell, with the atoms held. Those are the states that were stable in r²SCAN or might become so, and the hybrid hasn't tested any other charge. The valence-band top is the perfect cell's highest level, moved by r²SCAN's step from its k-point to the true top, and the gap of 6.4 eV is DD-RSH-CAM's by our DFT code. DD-RSH-CAM's share of exact exchange falls from 100% at short range to 23% at long range, which is the inverse of the crystal's electronic permittivity, and is half way between at 0.3 Å. Where a band edge is made of d levels whose shell isn't full, DD-RSH-CAM's gap can be far too wide: by 1 to 3 eV in the monoxides from MnO to NiO (Liu et al., 2020, J. Phys.: Condens. Matter 32, 015502). In our tests it is 0.7 eV too wide in TiO₂, whose shell is empty, and in LiCoO₂, whose cobalt has no moment, it is 6.5 eV where HSE06 gives 4.2.", "The remaining notes are on the crystal's structure and ground state.", "In a wide-gap oxide of Ti, V, Nb, Ta, Mo or W, the gap in r²SCAN is typically 0 to 15% below the measured edge of absorption, by our tests."], "caution": "Some of these results are doubtful; see the notes after them.", "values": {"host_band_gap_eV": 6.41, "stable_charges": [2, 1, 0], "further_charges_may_be_stable": true, "transition_levels": [{"charges": "+2/+1", "above_valence_band_eV": 4.43, "below_conduction_band_eV": 1.98}, {"charges": "+1/0", "above_valence_band_eV": 5.14, "below_conduction_band_eV": 1.27}]}, "structure": {"cell": {"a": 5.658, "b": 5.903, "c": 9.924, "beta": 124.66}, "sites": [["Ca", "2a", 0, 0.1942, 0], ["Ca", "2a", 0.2284, 0.2478, 0.7461], ["La", "2a", 0.461, 0.3036, 0.4913], ["Nb", "2a", 0.7265, 0.2474, 0.2437], ["O", "2a", 0.0674, 0.0676, 0.2998], ["O", "2a", 0.3893, 0.4273, 0.1934], ["O", "2a", 0.4823, 0.0314, 0.6762], ["O", "2a", 0.617, 0.2978, 0.0165], ["O", "2a", 0.8454, 0.1949, 0.4751], ["O", "2a", 0.9694, 0.4706, 0.8139]], "relaxed_in": "r²SCAN", "starting_structure": "a guess, made by putting other elements into another crystal's structure, and relaxing or resizing it with learned potentials"}, "ground_state": {"method": "r²SCAN", "program": "our DFT code", "energy_above_hull_meV_per_atom": 0, "magnetic_order": "none"}, "notes_on_the_results": {"notes": ["Charges from +2 to 0 were calculated, in a supercell of 80 atoms whose images lie 11.3 Å apart. There, at one mean-value k-point, away from Γ, VASP relaxed nine defect structures with PBEsol, and then, with r²SCAN, the best at each charge that the defect held. A relaxation stops, often at its first step in the second functional, once it is predicted to gain under 4 meV more in the first or 8 meV in the second, and that gain is counted. One that runs out of steps may have up to 50 meV left. The size correction (after Kumagai and Oba) uses a static permittivity of 25 to 46 by axis. Of three sites it is on the one that is lowest at a charge of +2, by 0.02 and 0.09 eV in PBEsol. Its other charges were started only there, and on another site its levels may differ. Of the six sites that O has, only three were calculated.", "As the Fermi level rises through the gap, the defect's charge goes from +2 to +1, then 0. (+2/+1) lies 4.43 eV above the valence-band top and 1.98 eV below the conduction-band bottom. (+1/0) lies 5.14 eV above the valence-band top and 1.27 eV below the conduction-band bottom. No negative state was found to be stable in the gap.", "Counting from the valence-band top, the study from r²SCAN's energies, in HSE06's gap of 5.1 eV, has (+2/+1) at 3.54 eV; (+1/0) at 4.22 eV. That puts (+2/+1) 1.56 eV and (+1/0) 0.88 eV below HSE06's conduction-band bottom.", "At a charge of +2, one O atom nearby moves 1.7 Å, to lie between two empty sites, and then has 1 Nb at 1.94 Å, 1 Ca at 2.47 Å and 1 La at 2.50 Å. At a charge of +1, with one unpaired electron and 33% of the atoms' spin on one Nb, one O atom nearby moves 2.8 Å, into the empty site (so that the vacancy is then on that atom's site), and then has 1 Nb at 1.97 Å, 2 Ca at 2.33 to 2.47 Å and 1 La at 2.67 Å. At a charge of 0, its nearest Nb (at first 1.98 Å away) moves about 0.05 Å outwards, and its 2 nearest Ca (at first 2.31 to 2.37 Å away) move about 0.05 Å outwards.", "At a charge of +1, DD-RSH-CAM leaves a force of 0.7 eV/Å, net of any in the perfect cell, on an atom, so that state might gain up to some tenths of an eV by relaxing.", "No run was made at a negative charge, since the search stops where PBEsol shows no level of the defect's own for more electrons, so such a state isn't ruled out.", "At a charge of +1 the vacancy has moved from the site that is named to a neighbouring one, which may be of another kind. Only the nearest neighbours are listed, so longer bonds may be left out."]}, "run_times": {"this_property": ["Our DFT code, r²SCAN DFPT permittivity and Born charges with their ground state (20 atoms, 36 k-points, further k-points of its own for the field's response): 22 s on 16 vCPUs (AMD EPYC).", "Our DFT code, RPA@r²SCAN dielectric matrix at one q-point with its ground state (20 atoms, 2 k-points, 1,137 empty bands, 150 eV screening cutoff): 20 s on 16 vCPUs (AMD EPYC).", "Our DFT code, DD-RSH-CAM single point (20 atoms, 24 k-points): 74 s on 16 vCPUs (AMD EPYC).", "Our DFT code, DD-RSH-CAM's screened stand-in single point with band energies (20 atoms, 24 k-points, bands at 3 k-points): 84 s on 16 vCPUs (AMD EPYC).", "Our DFT code, r²SCAN single point (20 atoms, 36 k-points): 14 s on 4 vCPUs (AMD EPYC).", "Our DFT code, HSE06 single point with band energies (20 atoms, 24 k-points, bands at 3 k-points): 99 s on 16 vCPUs (AMD EPYC).", "Our DFT code, r²SCAN single point with band energies (20 atoms, 80 k-points, bands at 4 k-points): 27 s on 4 vCPUs (AMD EPYC).", "Our DFT code, r²SCAN DFPT Γ-point phonons, permittivity and Born charges with their ground state (20 atoms, 36 k-points, further k-points of its own for the field's response): 48 s on 16 vCPUs (AMD EPYC).", "pydefect, finite-size charge corrections, 14 runs: 2 to 4 s each on 4 vCPUs, summing to 39 s.", "Its runs, timed or not, include those on the perfect crystal, and the semilocal search for the defect's structures."]}}